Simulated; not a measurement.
{"formula": "Sr4Ga(CN2)N3", "space_group": "P2_1/c", "property": "surface energy and band edges", "of": {"face": "(0 0 1)", "termination": "2 Sr, with N at 0.24 Å beneath it as cut"}, "method": {"name": "r²SCAN on a slab, with HSE06 for the band edges that are marked so", "program": "dft", "known_error": "In our tests on ten faces, ionisation energies were on average 0.4 eV off in HSE06 and 0.8 in r²SCAN, and up to 1.1 and 1.7 too low (MgO), and seven faces' affinities 0.3 and 0.4 eV off on average, and up to 0.9 and 1.2; the surface energy is untested."}, "notes": ["The band edges are the crystal's own, and leave out the face's states in the gap.", "The cut parts a slightly buckled plane of atoms, and a face that ends in the whole plane can have very different values.", "The cut breaks 19.9 Sr–N (2.48 to 3.12 Å) bonds per nm², for the two new faces together.", "The slab is bare and stoichiometric. A learned potential (PET-OMat) chose its cut and starting positions, from which r²SCAN relaxed it, with its middle held. A reconstruction may have been missed.", "The remaining notes are on the crystal's structure and ground state.", "The gap in r²SCAN is typically 20 to 30% too narrow, by our tests."], "structure": {"cell": {"a": 13.493, "b": 7.43, "c": 7.439, "beta": 97.99}, "sites": [["Sr", "4e", 0.0189, 0.2487, 0.4943], ["Sr", "4e", 0.1799, 0.5286, 0.7834], ["Sr", "4e", 0.3293, 0.1562, 0.6666], ["Sr", "4e", 0.3541, 0.6795, 0.5156], ["Ga", "4e", 0.1445, 0.5165, 0.2911], ["C", "4e", 0.4536, 0.0527, 0.2956], ["N", "4e", 0.0039, 0.5052, 0.2568], ["N", "4e", 0.2186, 0.6538, 0.1414], ["N", "4e", 0.2226, 0.1406, 0.9571], ["N", "4e", 0.3773, 0.0048, 0.3564], ["N", "4e", 0.4757, 0.6055, 0.2775]], "relaxed_in": "r²SCAN", "starting_structure": "a measured one from the Crystallography Open Database", "slab": {"atoms": 132, "thickness_A": 22.1, "surface_cell": {"a": 7.43, "b": 13.49, "gamma": 90.0}}}, "values": {"surface_energy_J_per_m2": 0.98, "ionisation_energy_eV": 1.96, "electron_affinity_eV": 0.05, "ionisation_energy_hse06_eV": 2.27, "electron_affinity_hse06_eV": -0.3, "gap_at_face_eV": 0.27, "empty_surface_states_below_conduction_bottom_eV": 1.65, "tensile_surface_stress_averaged_over_directions_N_per_m": -0.9, "outer_atoms_move_out_from_slab_middle_A": {"Sr": -0.16}}, "ground_state": {"method": "r²SCAN", "program": "dft", "energy_above_hull_meV_per_atom": 0, "magnetic_order": "none"}, "notes_on_the_results": {"notes": ["Another cut of this face gives 0.93 J/m²."]}, "run_times": {"this_property": ["The learned potential PET-OMat, first guess at the structure, which DFT may not use (44 atoms): 15 s on 4 vCPUs (AMD EPYC).", "The learned potential PET-OMat, screening and relaxations of candidate slabs, 5 runs: from 3.9 min (at most 128 atoms, 1 face) to 25 min (at most 200 atoms, 8 faces) on 16 vCPUs (AMD EPYC), summing to 52 min.", "r²SCAN relaxation in a fixed cell, 9 runs (cell with vacuum): from 29 s (44 atoms, 9 k-points, 6 steps) to 2.4 min (132 atoms, 6 k-points, 7 steps) on 16 vCPUs (AMD EPYC), summing to 14 min.", "r²SCAN single point, 17 runs: from 12 s (44 atoms, 24 k-points) to 2.6 min (132 atoms, 12 k-points, cell with vacuum) on 16 vCPUs (AMD EPYC), summing to 14 min.", "r²SCAN single point (44 atoms, 4 k-points, cell with vacuum): 34 s on 4 vCPUs (AMD EPYC).", "r²SCAN single point with band energies, 4 runs (cell with vacuum): from 92 s (88 atoms, 9 k-points, bands at 16 k-points) to 6.2 min (132 atoms, 12 k-points, bands at 17 k-points) on 16 vCPUs (AMD EPYC), summing to 15 min.", "r²SCAN single point with band energies, 2 runs (44 atoms, 12 k-points, bands at 1 k-point): 28 to 46 s each on 4 vCPUs (AMD EPYC).", "HSE06 single point with band energies (44 atoms, 12 k-points, bands at 1 k-point): 35 s on 32 vCPUs (AMD EPYC).", "HSE06 single point, 4 runs (cell with vacuum): from 53 s (44 atoms, 4 k-points) to 9.0 min (88 atoms, 6 k-points) on 16 vCPUs (AMD EPYC), summing to 17 min.", "Together these used 30 vCPU-hours.", "These runs were for 5 cuts of its faces together."]}}